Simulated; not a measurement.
{"formula": "NiV3O8", "space_group": "P1", "property": "electronic permittivity and Born charges", "method": {"name": "HSE06 perturbation theory, with the ions held, on the structure from r²SCAN+U (U = 2.4 eV on Ni and 1 eV on V), in its magnetic order", "program": "dft", "known_error": "In our tests of HSE06 on 15 magnetic insulators, beside four in which it gave no value or didn't finish, the electronic permittivity was typically 6% from the measured one, and no crystal's mean error was much over 10%, except in two compounds of Eu, whose values were 20 and 51% too high."}, "notes": ["The indices and the reflectance, at normal incidence, hold well below the gap and above the vibrations, and the polarisability is by Clausius and Mossotti's relation. A single permittivity is a mean over directions, and the single index and the reflectance follow from the mean electronic permittivity. The principal indices are listed lowest first, and the birefringence is their spread.", "Tensors have x along a and y in the plane of a and b, and a Born tensor is that of the atom at its site's listed position, with a row for each direction of the field. An element's sites are numbered in the structure's order.", "The structure's stability wasn't tested in HSE06.", "The remaining notes are on the crystal's structure and ground state.", "In our tests on oxides, the gap in r²SCAN with a U missed measured ones by 0.5 eV on average, and was about as often too wide as too narrow.", "r²SCAN+U can choose the wrong magnetic order, or give one to a crystal that really has none."], "caution": "Some of these results are doubtful; see the notes after them.", "values": {"electronic_permittivity": 5.62, "refractive_index": 2.37, "principal_refractive_indices": [2.226, 2.348, 2.526], "birefringence": 0.3, "reflectance_below_the_gap": 0.165, "electronic_polarisability_Å3_per_formula_unit": 19.8, "electronic_permittivity_tensor": [[5.19, 0.34, 0.05], [0.34, 5.83, -0.52], [0.05, -0.52, 5.82]], "born_charges_e": [{"site": "Ni", "mean": 2.29, "tensor": [[2.09, 0.46, 0.04], [0.04, 2.44, 0.07], [-0.02, -0.15, 2.34]]}, {"site": "V1", "mean": 5.65, "tensor": [[4.87, 0.16, 0.19], [0, 4.97, 0.23], [0.02, -0.64, 7.11]]}, {"site": "V2", "mean": 6.09, "tensor": [[5.87, 0.68, 0.24], [1.33, 5.43, -1.49], [0.27, -0.27, 6.98]]}, {"site": "V3", "mean": 5.21, "tensor": [[5.95, 0.17, -0.09], [0.41, 5.29, -1.57], [0.04, -1.24, 4.38]]}, {"site": "O1", "mean": -2.67, "tensor": [[-4.19, -0.04, -0.04], [-0.04, -2.23, -0.24], [-0.01, -0.02, -1.59]]}, {"site": "O2", "mean": -2.31, "tensor": [[-4.57, -0.68, -0.06], [-1.02, -1.28, 0.1], [-0.05, -0.11, -1.08]]}, {"site": "O3", "mean": -2.71, "tensor": [[-4.55, -0.2, -0.03], [-0.26, -2.83, 0.18], [-0.07, 0.46, -0.75]]}, {"site": "O4", "mean": -2.59, "tensor": [[-2.16, 0.04, -0.06], [0.07, -2.77, -0.55], [0.07, -0.55, -2.84]]}, {"site": "O5", "mean": -3.08, "tensor": [[-0.94, 0.06, -0.42], [0.07, -0.87, 0.84], [-0.46, 0.64, -7.41]]}, {"site": "O6", "mean": -2.3, "tensor": [[-0.73, -0.07, 0.09], [-0.1, -3.91, 1.0], [0.12, 0.82, -2.25]]}, {"site": "O7", "mean": -2.18, "tensor": [[-0.85, -0.55, 0.13], [-0.48, -3.61, 1.18], [0.13, 0.98, -2.07]]}, {"site": "O8", "mean": -1.41, "tensor": [[-0.79, -0.03, 0], [-0.01, -0.63, 0.26], [-0.06, 0.1, -2.81]]}]}, "structure": {"cell": {"a": 3.796, "b": 6.261, "c": 6.298, "alpha": 74.3, "beta": 89.87, "gamma": 72.44}, "sites": [["Ni", "1a", 0, 0, 0], ["V", "1a", 0.5795, 0.828, 0.396], ["V", "1a", 0.7534, 0.6079, 0.9815], ["V", "1a", 0.8797, 0.2129, 0.4138], ["O", "1a", 0.0441, 0.9005, 0.3517], ["O", "1a", 0.1702, 0.6491, 0.9855], ["O", "1a", 0.4182, 0.1525, 0.3794], ["O", "1a", 0.5441, 0.9052, 0.0588], ["O", "1a", 0.6432, 0.7034, 0.6805], ["O", "1a", 0.7376, 0.5183, 0.3314], ["O", "1a", 0.8484, 0.3159, 0.0434], ["O", "1a", 0.9219, 0.142, 0.6801]], "relaxed_in": "r²SCAN+U (U = 2.4 eV on Ni and 1 eV on V)", "starting_structure": "a calculated one from the Alexandria database"}, "ground_state": {"method": "r²SCAN+U", "program": "dft", "energy_above_hull_meV_per_atom": 51, "magnetic_order": "ferromagnetic", "kind_of_order_is_decided_in_this_method": false}, "notes_on_the_results": {"notes": ["Where the gap without exact exchange is narrow or closed, as it is here, HSE06's electronic permittivity can be far off.", "The remaining notes are on the crystal's structure and ground state.", "The crystal's relaxation began in space group Cm with 12 atoms in the primitive cell, and didn't keep that symmetry.", "The magnetic order is undecided, since the lowest states are too close to rank with confidence."]}, "run_times": {"this_property": ["HSE06 single point (12 atoms, 72 k-points, spin-polarised): 6.8 min on 16 vCPUs (AMD EPYC).", "HSE06 DFPT permittivity and Born charges with their ground state (12 atoms, 72 k-points, 288-point k-mesh for the field's response in a reduced basis, 480-point k-mesh for the sum of the electric susceptibility, 16-point k-mesh for the exact exchange in that response, spin-polarised): 74 min on 32 vCPUs (AMD EPYC).", "Together these used 41 vCPU-hours."]}}